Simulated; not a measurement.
{"formula": "Am2Zr7O16", "space_group": "R-3", "property": "orbital make-up of the electronic states", "method": {"name": "r²SCAN, with Löwdin's projections of the states", "program": "our DFT code", "known_error": "In our tests on 61 crystals, our DFT code and VASP agreed within 0.05 eV on a centre and 1 point on a share nine times in ten, but another choice of orbitals often changes a share by 10 to 60% of itself, and typically moves a centre by 0.1 eV, or by 0.3 for an early metal's d and 0.7 for a metal's p."}, "notes": ["Our DFT code projects the states on free atoms' orbitals, made orthogonal by Löwdin's method, and our own script averages over energy, so counts and shares are approximate.", "A shell's centre is the mean energy of the middle 80% of its filled states, over all its element's atoms, and its marks are the means around their 10% and 90% points. Its count includes its share of the bonds, so a formally empty shell has one too.", "What a shell has below the lowest energy that is counted, as in the 2s bands of N, O and F, is left out, so its count can be short.", "Energies are from the valence-band top, and states are counted down to −12 eV. A shell may have gaps between its marks, so its centre is a mean and needn't be a level. Weight in a distant band can pull a mark far out, and the centre too.", "In reality the 5f states of Am are much changed by spin–orbit coupling and by correlation, which are left out, so their figures are only a rough guide.", "The shares of the highest filled and the lowest empty state are means over any states that are degenerate with them. Those within 0.3 eV can differ, since a flatter band nearby can outweigh that state.", "The rest of the states lies in shells that aren't named, such as most elements' outer s, or in no orbital, as between the atoms. Most metals' empty p shells aren't projected on, so their neighbours' counts and shares take in part of that weight.", "The d shell of Am is wide enough to take in part of the neighbours' states, so its weight in the filled states can be too high.", "The remaining notes are on the crystal's structure and ground state.", "Nearly all the compounds of Am from which the hull is built are copies of like elements' compounds, so a missing competing phase is likelier than usual.", "A partly filled 5f shell has several states in r²SCAN, and a calculation can end in one that is up to 0.1 eV per atom above the lowest, with another gap and another ranking of the magnetic orders. In our tests against measurement, r²SCAN bound trivalent americium too weakly, by about 0.8 eV for each Am atom, and tetravalent by 0.4. So it can make americium divalent where it really isn't.", "The ground state's moments on americium are the spins alone, without the orbital moments that spin–orbit coupling brings. In trivalent americium, the usual kind, the orbital moment cancels the spin, so americium may really have no moment.", "r²SCAN puts the filled 5f levels of americium too high and the empty ones too low, so the real gap may be much wider than r²SCAN's, as it was by 1.5 to 2 eV in our tests of three dioxides.", "The ground state's two gaps alone don't show whether spin–orbit coupling has inverted the bands.", "With spin–orbit coupling a gap in r²SCAN is usually too narrow, unless the bands are inverted, so it needn't be nearer the real one than the gap without.", "r²SCAN can choose the wrong magnetic order, or give one to a crystal that really has none."], "caution": "The crystal's structure or ground state is in some doubt; see the notes after the results.", "values": {"filled_shells": {"Am 6d": {"electrons_per_atom": 0.9, "centre_eV": -6.21, "lower_mark_eV": -7.8, "upper_mark_eV": -3.3}, "Am 5f": {"electrons_per_atom": 6.8, "centre_eV": -0.42, "lower_mark_eV": -1.0, "upper_mark_eV": -0.1}, "Zr 4d": {"electrons_per_atom": 1.7, "centre_eV": -7.08, "lower_mark_eV": -8.4, "upper_mark_eV": -5.0}, "O 2p": {"electrons_per_atom": 4.9, "centre_eV": -6.12, "lower_mark_eV": -8.0, "upper_mark_eV": -4.7}}, "shares_within_0.3_eV_of_the_valence_band_top_percent": {"Am 5f": 93, "O 2p": 4, "Zr 4d": 2, "the rest": 1}, "shares_within_0.3_eV_of_the_conduction_band_bottom_percent": {"Zr 4d": 66, "Am 6d": 13, "O 2p": 10, "Am 5f": 6, "the rest": 5}, "shares_of_the_highest_filled_state_percent": {"Am 5f": 92, "O 2p": 6, "Zr 4d": 1, "the rest": 1}, "shares_of_the_lowest_empty_state_percent": {"Zr 4d": 49, "Am 6d": 31, "O 2p": 8, "Am 5f": 4, "the rest": 8}, "other_spins_edge_below_the_valence_band_top_eV": 4.28, "other_spins_edge_above_the_conduction_band_bottom_eV": 0.22, "top_and_bottom_have_opposite_spins": false}, "structure": {"cell": {"a": 6.418, "c": 26.828}, "sites": [["Am", "6c", 0, 0, 0.3335], ["Zr", "3a", 0, 0, 0], ["Zr", "18f", 0.0013, 0.3728, 0.8848], ["O", "6c", 0, 0, 0.2366], ["O", "6c", 0, 0, 0.4275], ["O", "18f", 0.0072, 0.2811, 0.9579], ["O", "18f", 0.0139, 0.2904, 0.1367]], "relaxed_in": "r²SCAN", "starting_structure": "a guess, made by putting other elements into another crystal's structure, with its cell estimated from like compounds, by learned potentials and a fit to DFT's volumes"}, "ground_state": {"method": "r²SCAN", "program": "our DFT code", "energy_above_hull_meV_per_atom": 1, "magnetic_order": "ferromagnetic", "kind_of_order_is_decided_in_this_method": false}, "notes_on_the_results": {"notes": ["The remaining notes are on the crystal's structure and ground state.", "The magnetic order is undecided, since the lowest states are too close to rank with confidence."]}, "run_times": {"this_property": ["Our DFT code, r²SCAN single point with density of states (25 atoms, 6×6×6 k-mesh, 10×10×10 k-mesh for the density of states, spin-polarised): 4.6 min on 16 vCPUs (Intel Xeon)."]}}